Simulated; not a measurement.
{"material": "amorphous SiO₂/largely crystalline HfO₂ with an oxide layer of 75% B and 25% P", "family": "dipole layers between amorphous silica and largely crystalline hafnia", "design": {"dopant": "P", "codopant": "B", "share": 75}, "added_cations_1e14_per_cm2": {"B": 5.44, "P": 1.81}, "method": "Learned potentials made this structure. NEP89 quenched the two films, and PET-MAD relaxed them, and then, with every mass set to 25 u, melted the middle of the stack at 5000 K, held it at 3200 K for 4.5 ps, cooled it to 1400 K in 9 ps and then to 100 K, and relaxed it. r²SCAN at 500 eV (PAW, Γ point, dipole correction) then relaxed it for up to 12 steps, towards 0.12 eV/Å. Atoms tagged 0 stayed where the potentials put them, and those tagged 2 moved as one body. The undoped stacks' and crystalline oxides' values were calculated beforehand in the DFT code, with the same PAW files. A threshold shift is the vacuum step of a blank, which is the same stack with a layer of HfO₂, less this stack's. In trials with P alone, no chain of bonds joined the silica to the hafnia in 3 of 16 cells. The shift of such a cell is that of two separate faces with the oxide between them, and not of a bonded gate stack.", "check_against_measurements": "This method missed its check: for six elements, differences between mean shifts were 0.32 V off, where 0.25 was allowed and predicting no change gives 0.44. That supports a large change's direction, and not its size. The other quantities are unchecked. No measured shift was compared for B. No measured shift was compared for P.", "limits": "There is no silicon channel, gate metal or fixed charge, and the layer was put at the interface by hand. The potentials have no explicit long-range electrostatics. PET-MAD's energies favour large dipoles more than r²SCAN's do, so it probably exaggerates differences between layers. The slab's free faces can set its gap. The melt's height is fixed by an assumed volume for each oxide, which the added thickness mostly repeats.", "note": "This is one small glass. Its step scatters from glass to glass by 0.6 to 1.2 V, depending on the layer, so only the mean of many is a prediction. A state's shares are as the DFT code divides it among the atoms, and another division would give other shares.", "zero_of_the_shifts": "The blank only adds HfO₂ to HfO₂, which should shift nothing, yet its vacuum step lies 0.26 ± 0.05 V from that of the stack with no layer, for an unknown cause. So the zero of these shifts is unsure by about that much, and those from the blank were mostly more negative than the measured ones.", "threshold_shift_of_all_cells_V": {"mean": -0.31, "standard_error": 0.099, "cells": 124, "mean_from_the_stack_with_no_layer": -0.061}, "r2SCAN": {"vacuum_step_hafnia_less_silica_eV": -1.731, "slab_gap_eV": 4.462, "highest_filled_state_shares": {"Si": 0.02, "O": 0.96, "Hf": 0.01, "P": 0.0, "B": 0.01}, "lowest_empty_state_shares": {"Si": 0.0, "O": 0.4, "Hf": 0.6, "P": 0.0, "B": 0.0}, "threshold_shift_V": 0.038, "largest_force_left_eV_per_angstrom": 0.923, "dopants": {"B": {"effective_coordination_number": 2.97, "oxygen_bond_angstrom": 1.367, "share_of_its_oxygens_on_Si": 0.38, "share_of_its_oxygens_on_Hf": 0.5}, "P": {"effective_coordination_number": 3.98, "oxygen_bond_angstrom": 1.526, "share_of_its_oxygens_on_Si": 0.38, "share_of_its_oxygens_on_Hf": 0.5}}, "Si_O_Si_bridges": 41, "oxygens_on_one_Si": 14, "O_O_bonds": 0}, "structure_from_the_learned_potentials": {"cell_angstrom": [10.5, 10.5, 29.0], "elements": "Si O O O O O Si O O O O O Si Si O Si O O O Si O O O Si O Si Si Si O O Si Si O Si Si Si O O O Si Si O Si O O Si O O O O O Si O Si O O O O Si O Si O Si O O O O O O O O O O O O O O O Hf Hf O O O O O Hf Hf Hf Hf O O O O O O O Hf O Hf Hf O Hf O Hf Hf O O O O O Hf O O O O O O Hf O O O Hf O O Hf Hf O Hf O O Hf O Hf Hf O Hf O O O O O O Hf Hf P O O O O B O O O O O B O O B O O O B P B B", "tags": "1101111100111111100001001000011101100010000010000010101010100010111001111112221212212121112122112122222122211121121221121211111222122122111222111111111111111111111111", "positions_angstrom": [[10.202, 2.217, 11.684], [10.438, 4.566, 17.668], [5.498, 1.942, 7.805], [5.597, 7.81, 12.017], [8.655, 2.536, 11.906], [3.637, 7.622, 10.203], [2.468, 6.698, 9.508], [10.357, 1.027, 15.286], [8.62, 5.064, 6.706], [3.021, 6.167, 8.012], [3.949, 1.435, 12.568], [7.198, 4.491, 11.352], [4.987, 8.451, 10.659], [7.129, 3.026, 12.054], [6.854, 7.418, 16.689], [0.863, 4.992, 11.684], [7.992, 6.928, 11.766], [2.45, 4.68, 5.803], [6.457, 4.384, 8.034], [3.416, 8.642, 6.267], [3.221, 0.674, 7.445], [8.199, 5.859, 9.281], [1.993, 8.897, 7.062], [6.089, 3.212, 6.983], [1.238, 5.603, 13.13], [8.752, 9.887, 7.328], [2.376, 6.126, 6.497], [6.188, 8.374, 7.818], [5.011, 3.895, 5.98], [3.888, 1.684, 9.931], [6.145, 6.418, 15.615], [4.742, 1.13, 11.206], [9.232, 0.253, 6.028], [8.299, 5.619, 10.878], [1.258, 4.18, 16.838], [0.744, 7.982, 7.589], [3.233, 3.182, 7.798], [9.786, 8.64, 7.5], [1.136, 7.581, 9.127], [7.53, 5.58, 7.822], [8.826, 3.444, 6.607], [0.48, 1.343, 7.646], [0.002, 1.269, 6.086], [3.533, 9.895, 5.236], [1.948, 5.546, 10.572], [3.462, 3.5, 6.199], [7.404, 2.807, 6.135], [4.726, 8.61, 7.2], [8.807, 0.345, 8.647], [3.287, 2.171, 5.292], [1.471, 4.888, 15.402], [3.953, 1.818, 8.347], [10.402, 0.928, 12.686], [2.821, 0.724, 5.839], [6.702, 6.487, 14.093], [9.991, 2.781, 5.679], [6.145, 1.97, 11.295], [9.069, 2.975, 8.149], [6.961, 7.521, 12.858], [6.768, 6.92, 7.399], [9.789, 1.638, 8.706], [0.836, 6.633, 6.659], [3.522, 0.872, 14.018], [7.237, 9.408, 7.154], [4.8, 10.033, 10.974], [10.412, 1.75, 10.165], [3.855, 9.852, 14.401], [3.229, 7.18, 5.586], [1.272, 0.677, 5.325], [9.853, 5.28, 11.178], [0.811, 3.364, 11.936], [6.061, 8.412, 9.43], [1.052, 2.72, 19.588], [9.042, 5.563, 20.134], [1.901, 1.107, 14.02], [10.085, 5.397, 23.715], [2.028, 5.403, 23.754], [7.596, 3.655, 21.946], [4.87, 10.416, 16.087], [0.88, 0.147, 23.334], [6.53, 10.282, 15.001], [10.123, 3.646, 21.757], [2.03, 8.896, 23.754], [9.522, 7.668, 17.73], [4.83, 5.409, 23.696], [10.22, 10.484, 19.695], [3.461, 8.901, 22.219], [9.841, 3.79, 19.487], [2.47, 2.054, 18.489], [3.506, 5.595, 20.038], [4.832, 1.908, 23.697], [3.797, 8.916, 20.0], [10.122, 7.149, 21.758], [4.871, 7.153, 21.737], [1.344, 0.393, 18.575], [9.108, 1.776, 19.99], [8.713, 5.404, 22.242], [1.032, 5.364, 19.994], [8.713, 1.904, 22.241], [0.881, 7.149, 23.336], [7.598, 7.156, 21.946], [6.121, 0.157, 23.329], [4.83, 8.906, 23.693], [2.388, 9.156, 18.355], [0.882, 3.648, 23.336], [2.342, 0.149, 21.936], [4.87, 3.652, 21.741], [8.947, 10.433, 18.148], [8.608, 2.423, 14.69], [6.242, 5.489, 19.984], [6.123, 3.656, 23.329], [6.467, 1.572, 19.848], [6.338, 8.708, 19.378], [7.27, 5.406, 23.759], [3.888, 1.925, 20.041], [2.345, 3.652, 21.939], [10.086, 8.905, 23.713], [10.309, 8.303, 15.801], [6.382, 0.08, 17.704], [2.032, 1.898, 23.754], [8.93, 8.773, 20.064], [6.123, 7.156, 23.326], [8.486, 9.244, 15.767], [2.5, 4.596, 18.002], [5.215, 7.088, 19.688], [7.78, 8.767, 17.912], [7.766, 3.55, 18.858], [3.462, 1.901, 22.222], [7.273, 1.908, 23.764], [7.595, 0.158, 21.947], [5.9, 3.579, 19.736], [7.27, 8.908, 23.76], [3.461, 5.404, 22.221], [5.112, 0.112, 19.547], [2.342, 7.152, 21.934], [8.713, 8.907, 22.24], [9.256, 2.236, 16.973], [3.781, 0.373, 17.988], [5.268, 3.398, 17.816], [4.869, 0.154, 21.74], [10.09, 1.898, 23.71], [10.121, 0.145, 21.755], [10.261, 7.157, 19.604], [7.781, 1.609, 18.199], [2.266, 5.641, 19.128], [4.585, 6.892, 15.562], [0.427, 9.468, 14.118], [6.207, 4.893, 16.13], [4.008, 8.694, 16.987], [7.546, 9.448, 14.76], [4.458, 6.619, 17.919], [10.484, 6.627, 14.85], [1.888, 6.98, 18.492], [0.96, 8.825, 19.857], [7.678, 8.811, 13.542], [5.98, 3.687, 16.685], [1.354, 8.922, 16.706], [4.179, 1.623, 15.298], [4.312, 7.375, 16.81], [6.657, 3.102, 13.636], [6.682, 2.629, 16.068], [1.717, 2.657, 16.731], [9.4, 1.936, 15.701], [0.527, 0.457, 14.018], [0.888, 5.704, 14.456], [7.289, 2.746, 14.792]]}, "structure_after_r2SCAN": {"cell_angstrom": [10.5, 10.5, 29.0], "elements": "Si O O O O O Si O O O O O Si Si O Si O O O Si O O O Si O Si Si Si O O Si Si O Si Si Si O O O Si Si O Si O O Si O O O O O Si O Si O O O O Si O Si O Si O O O O O O O O O O O O O O O Hf Hf O O O O O Hf Hf Hf Hf O O O O O O O Hf O Hf Hf O Hf O Hf Hf O O O O O Hf O O O O O O Hf O O O Hf O O Hf Hf O Hf O O Hf O Hf Hf O Hf O O O O O O Hf Hf P O O O O B O O O O O B O O B O O O B P B B", "tags": "1101111100111111100001001000011101100010000010000010101010100010111001111112221212212121112122112122222122211121121221121211111222122122111222111111111111111111111111", "positions_angstrom": [[10.214, 2.259, 11.614], [10.459, 4.656, 17.336], [5.498, 1.942, 7.805], [5.645, 7.774, 11.965], [8.661, 2.572, 11.736], [3.634, 7.662, 10.201], [2.489, 6.723, 9.481], [10.334, 0.962, 15.178], [8.62, 5.064, 6.706], [3.021, 6.167, 8.012], [3.907, 1.593, 12.448], [7.221, 4.571, 11.301], [4.995, 8.474, 10.655], [7.149, 3.074, 11.925], [6.8, 7.39, 16.702], [0.909, 4.997, 11.558], [8.098, 7.014, 11.647], [2.45, 4.68, 5.803], [6.457, 4.384, 8.034], [3.416, 8.642, 6.267], [3.221, 0.674, 7.445], [8.244, 5.886, 9.234], [1.993, 8.897, 7.062], [6.089, 3.212, 6.983], [1.348, 5.71, 12.924], [8.752, 9.887, 7.328], [2.376, 6.126, 6.497], [6.188, 8.374, 7.818], [5.011, 3.895, 5.98], [3.853, 1.654, 9.91], [6.274, 6.478, 15.468], [4.758, 1.166, 11.158], [9.232, 0.253, 6.028], [8.353, 5.662, 10.818], [1.289, 4.308, 16.516], [0.744, 7.982, 7.589], [3.233, 3.182, 7.798], [9.786, 8.64, 7.5], [1.146, 7.596, 9.129], [7.53, 5.58, 7.822], [8.826, 3.444, 6.607], [0.48, 1.343, 7.646], [0.002, 1.269, 6.086], [3.533, 9.895, 5.236], [1.992, 5.491, 10.442], [3.462, 3.5, 6.199], [7.404, 2.807, 6.135], [4.726, 8.61, 7.2], [8.807, 0.345, 8.647], [3.287, 2.171, 5.292], [1.625, 5.178, 15.209], [3.953, 1.818, 8.347], [10.354, 0.966, 12.604], [2.821, 0.724, 5.839], [6.999, 6.658, 14.036], [9.991, 2.781, 5.679], [6.143, 2.031, 11.186], [9.069, 2.975, 8.149], [7.072, 7.62, 12.728], [6.768, 6.92, 7.399], [9.789, 1.638, 8.706], [0.836, 6.633, 6.659], [3.515, 0.919, 13.845], [7.237, 9.408, 7.154], [4.842, 10.059, 11.008], [10.49, 1.76, 10.124], [4.05, 9.93, 14.081], [3.229, 7.18, 5.586], [1.272, 0.677, 5.325], [9.89, 5.268, 11.09], [0.823, 3.39, 11.92], [6.059, 8.439, 9.424], [0.848, 2.239, 19.151], [9.05, 5.588, 19.722], [1.885, 0.943, 13.898], [10.05, 5.443, 23.301], [1.992, 5.449, 23.34], [7.56, 3.701, 21.532], [5.008, 10.499, 15.79], [0.844, 0.193, 22.921], [6.718, 10.582, 14.749], [10.087, 3.693, 21.343], [1.994, 8.942, 23.34], [9.512, 7.651, 17.398], [4.794, 5.455, 23.282], [10.447, 10.872, 19.23], [3.425, 8.948, 21.805], [9.768, 3.814, 19.084], [2.47, 1.977, 17.984], [3.515, 5.608, 19.672], [4.796, 1.954, 23.283], [3.731, 8.943, 19.587], [10.086, 7.195, 21.344], [4.835, 7.2, 21.323], [1.385, 0.335, 17.764], [8.96, 1.872, 19.677], [8.678, 5.451, 21.828], [1.034, 5.212, 19.699], [8.677, 1.951, 21.828], [0.845, 7.196, 22.922], [7.563, 7.203, 21.532], [6.085, 0.203, 22.915], [4.794, 8.952, 23.279], [2.384, 9.108, 17.877], [0.846, 3.694, 22.922], [2.306, 0.195, 21.522], [4.834, 3.698, 21.327], [8.992, 10.529, 17.874], [8.744, 2.555, 14.556], [6.228, 5.618, 19.578], [6.087, 3.702, 22.915], [6.361, 1.682, 19.476], [6.276, 8.825, 19.158], [7.234, 5.452, 23.345], [3.716, 1.939, 19.649], [2.309, 3.698, 21.525], [10.05, 8.951, 23.3], [10.229, 8.144, 15.506], [6.425, 0.087, 17.43], [1.996, 1.944, 23.34], [8.877, 8.738, 19.668], [6.087, 7.202, 22.912], [8.432, 9.182, 15.542], [2.493, 4.576, 17.715], [5.162, 7.183, 19.252], [7.836, 8.838, 17.772], [7.724, 3.644, 18.486], [3.426, 1.947, 21.808], [7.237, 1.954, 23.35], [7.559, 0.204, 21.533], [5.888, 3.713, 19.389], [7.234, 8.954, 23.346], [3.425, 5.45, 21.808], [5.086, 0.146, 19.211], [2.306, 7.198, 21.52], [8.677, 8.953, 21.826], [9.354, 2.327, 16.85], [3.829, 0.422, 17.612], [5.21, 3.508, 17.491], [4.833, 0.201, 21.326], [10.054, 1.944, 23.296], [10.085, 0.191, 21.341], [10.259, 7.247, 19.26], [7.741, 1.647, 17.913], [2.223, 5.609, 18.846], [4.727, 6.927, 15.215], [0.301, 9.418, 13.902], [6.331, 4.914, 15.843], [4.106, 8.782, 16.571], [7.61, 9.604, 14.518], [4.241, 6.708, 17.536], [10.268, 6.484, 14.505], [1.79, 6.973, 18.31], [0.908, 9.025, 19.37], [7.688, 9.016, 13.269], [6.021, 3.749, 16.428], [1.412, 8.553, 16.267], [4.11, 1.669, 15.154], [4.319, 7.444, 16.406], [6.72, 3.114, 13.512], [6.752, 2.647, 15.9], [1.643, 2.775, 16.304], [9.499, 2.001, 15.576], [0.472, 0.4, 13.887], [0.9, 5.788, 14.207], [7.401, 2.785, 14.635]]}, "run_times": ["melt and quench of 2 cells with the learned potential PET-MAD, 64 runs (166 atoms): 1,981 to 5,864 s each on 4 vCPUs (AMD EPYC, Intel Xeon).", "r²SCAN relaxation, 127 runs (166 atoms): 99 to 917 s each on 16 vCPUs (AMD EPYC, Intel Xeon).", "HSE06 single point, 4 runs (166 atoms): 399 to 1,049 s each on 16 vCPUs (AMD EPYC, Intel Xeon)."]}